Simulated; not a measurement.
{"formula": "Y5Rh2Ag", "space_group": "I4/mcm", "property": "orbital make-up of the electronic states", "method": {"name": "r²SCAN, with Löwdin's projections of the states", "program": "our DFT code", "known_error": "In our tests on 61 crystals, our DFT code and VASP agreed within 0.05 eV on a centre and 1 point on a share nine times in ten, but another choice of orbitals often changes a share by 10 to 60% of itself, and typically moves a centre by 0.1 eV, or by 0.3 for an early metal's d and 0.7 for a metal's p."}, "notes": ["Our DFT code projects the states on free atoms' orbitals, made orthogonal by Löwdin's method, and our own script averages over energy, so counts and shares are approximate.", "A shell's centre is the mean energy of the middle 80% of its filled states, over all its element's atoms, and its marks are the means around their 10% and 90% points. Its count includes its share of the bonds, so a formally empty shell has one too.", "Energies are from the Fermi level, and states are counted down to −12 eV, or −17 for Y 4d. A shell may have gaps between its marks, so its centre is a mean and needn't be a level. Weight in a distant band can pull a mark far out, and the centre too.", "Densities of states are of both spins, and are converged to about 5%, except beside narrow peaks and in dips. Those at the Fermi level are averaged over about 0.1 eV, so beside a steep edge they take in its tail.", "The rest of the states lies in shells that aren't named, such as most elements' outer s, or in no orbital, as between the atoms. Most metals' empty p shells aren't projected on, so their neighbours' counts and shares take in part of that weight.", "The d shell of Y is wide enough to take in part of the neighbours' states, so its weight in the filled states and at the Fermi level can be too high."], "structure": {"cell": {"a": 7.666, "c": 13.531}, "sites": [["Y", "4c", 0, 0, 0], ["Y", "16l", 0.161, 0.661, 0.137], ["Rh", "8h", 0.3611, 0.8611, 0], ["Ag", "4a", 0, 0, 0.25]], "relaxed_in": "r²SCAN", "starting_structure": "a calculated one from the Alexandria database"}, "values": {"filled_shells": {"Y 4d": {"electrons_per_atom": 2.0, "centre_eV": -1.85, "lower_mark_eV": -3.6, "upper_mark_eV": -0.2}, "Rh 4d": {"electrons_per_atom": 8.4, "centre_eV": -2.64, "lower_mark_eV": -3.4, "upper_mark_eV": -1.7}, "Ag 4d": {"electrons_per_atom": 9.7, "centre_eV": -5.09, "lower_mark_eV": -5.1, "upper_mark_eV": -5.0}}, "states_at_the_fermi_level_per_eV_per_atom": 0.65, "mean_states_per_eV_per_atom_in_ranges_from_the_fermi_level": {"−1.5 to 0 eV": 0.59, "−0.3 to 0 eV": 0.93, "0 to 0.3 eV": 0.73, "0 to 1.5 eV": 1.11}, "shares_at_the_fermi_level_percent": {"Y 4d": 71, "Rh 4d": 8, "Ag 4d": 1, "the rest": 20}, "states_at_the_fermi_level_per_eV_per_atom_of_its_element": {"Y 4d": 0.73, "Rh 4d": 0.2, "Ag 4d": 0.039}}, "ground_state": {"method": "r²SCAN", "program": "our DFT code", "energy_above_hull_meV_per_atom": 5, "magnetic_order": "none"}, "notes_on_the_results": {"notes": ["Within 1.5 eV of the Fermi level the density of states, per eV and atom and averaged over about 0.1 eV, is highest (1.38) at +0.75 eV. Within 1.5 eV of the Fermi level it is lowest (0.41) at −1.20 eV."]}, "run_times": {"this_property": ["Our DFT code, r²SCAN single point with density of states, 2 runs (16 atoms, 10×10×10 k-mesh for the density of states, spin-polarised): 2.4 min (6×6×6 k-mesh) and 3.2 min (8×8×8 k-mesh) on 16 vCPUs (AMD EPYC)."]}}